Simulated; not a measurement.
{"material": "amorphous Ta₀.₈Nb₀.₂O₂.₅ on GaN", "family": "amorphous insulators on GaN and silicon carbide", "design": {"channel": "GaN", "host": "Ta", "guest": "Nb", "share": 0.2, "nitrogen": 0}, "what": "one cell of amorphous Ta₀.₈Nb₀.₂O₂.₅", "formula": "Nb6Ta24O75", "method": "Quenched from the melt with the learned potential PET-MAD, which also gave the vibrations, and relaxed with its cell in r²SCAN (our DFT code). The gap with vibrations is from one snapshot, so its difference from the gap at rest is noisy. A gap is at Γ. It passes over one filled level for every 20 anions, and up to as many empty ones that are spread over fewer than ten atoms. The optical permittivity is from r²SCAN in VASP.", "check_against_measurements": {"summary": "Barriers for holes were compared with 18 photoemission values from three groups, mostly of simple oxides on GaN. A change of insulator within one group's values was 0.63 eV off, against 1.03 eV for predicting no change, but among the metal oxides alone it was hardly better than predicting no change. Barriers for electrons failed the same check (1.6 eV off, no better than no change), and oxynitrides, the interface's own dipole and the other properties are unchecked.", "properties": {"barrier for holes": {"bar": "missed, with an error in a change of 0.63 eV, where 0.5 was allowed and predicting no change gives 1.03", "least_change_taken_as_resolved": "0.65 eV"}}, "failed": {"barrier for electrons": "an error in a change of 1.63 eV, against a bar of 0.50 and 1.60 for predicting no change"}}, "known_limit": "Against 12 measured cases on GaN and SiC, ten of this method's conduction edges were within about 0.8 eV, as often high as low. MgO's was about 3 eV too low, and that of an oxide of Al and Ti 1.5 eV too high. So a change in the barrier for electrons between insulators was no better than predicting none.", "caveats": ["By our own rule, a cell is partly crystallised if its cations' strongest Bragg peak is over half a perfect crystal's. Glassy ones have 0.15 to 0.4 of it, and some lie between.", "The hybrid's gaps of these glasses can miss those of real films by about 2 eV either way. Silica's is 9.9 eV against a measured 8.9 (Afanas'ev and Stesmans, 2000), and MgO's barriers on GaN are 2.3 eV for holes and 0.1 for electrons, against a measured 1.2 and 2.8 (Supardan and colleagues, 2019)."], "quench_ps": 13.8, "partly_crystallised": false, "density_g_cm3": 5.976, "optical_permittivity_zz": 3.822, "gap_ev": {"r2scan": 3.873, "hse06": 4.925, "dielectric_dependent_pbe0": 5.799, "dielectric_dependent_pbe0_with_vibrations": 5.514}, "cations": {"Nb": {"anions_around": 5.167, "median_bond_angstrom": 1.938}, "Ta": {"anions_around": 5.292, "median_bond_angstrom": 1.931}}, "largest_force_left_ev_angstrom": 0.079, "structure_from_learned_potential": {"lattice_angstrom": [[12.005, 0.0, 0.0], [0.0, 12.005, 0.0], [0.0, 0.0, 12.005]], "sites_fractional": [["O", 0.1555, 0.8422, 0.567], ["O", 0.1616, 0.8424, 0.7873], ["O", 0.1834, 0.4226, 0.9912], ["O", 0.8013, 0.9392, 0.9674], ["O", 0.3666, 0.0511, 0.002], ["O", 0.1896, 0.628, 0.0431], ["Ta", 0.1881, 0.4703, 0.7204], ["Ta", 0.685, 0.8115, 0.6157], ["Ta", 0.5351, 0.5735, 0.5365], ["Ta", 0.2562, 0.2739, 0.3034], ["Ta", 0.6836, 0.832, 0.9318], ["Nb", 0.268, 0.1681, 0.565], ["Ta", 0.9856, 0.9111, 0.1921], ["O", 0.193, 0.5989, 0.8034], ["O", 0.0027, 0.0376, 0.112], ["O", 0.7545, 0.7099, 0.993], ["Ta", 0.9743, 0.2055, 0.5554], ["O", 0.6178, 0.8154, 0.4733], ["O", 0.136, 0.202, 0.0215], ["Ta", 0.8671, 0.5718, 0.549], ["O", 0.5576, 0.7646, 0.8678], ["O", 0.5745, 0.5382, 0.3919], ["O", 0.0156, 0.7223, 0.9083], ["Nb", 0.4606, 0.3083, 0.6746], ["O", 0.3602, 0.1702, 0.715], ["O", 0.7459, 0.0932, 0.7678], ["O", 0.2509, 0.0221, 0.6032], ["O", 0.235, 0.3965, 0.1861], ["O", 0.5557, 0.8722, 0.6792], ["O", 0.4265, 0.3579, 0.0699], ["O", 0.229, 0.4062, 0.402], ["Ta", 0.8565, 0.0005, 0.8337], ["O", 0.2714, 0.1536, 0.4108], ["Ta", 0.9852, 0.1991, 0.0413], ["O", 0.1339, 0.2459, 0.5909], ["O", 0.8861, 0.5358, 0.9076], ["O", 0.8215, 0.7155, 0.5838], ["O", 0.4613, 0.9828, 0.2337], ["Ta", 0.5182, 0.3165, 0.1881], ["O", 0.1755, 0.6045, 0.2461], ["O", 0.2083, 0.6758, 0.4303], ["O", 0.7462, 0.8556, 0.7842], ["O", 0.6354, 0.2896, 0.3351], ["Ta", 0.7927, 0.002, 0.4224], ["O", 0.1808, 0.8337, 0.0299], ["O", 0.966, 0.313, 0.44], ["O", 0.3994, 0.6387, 0.5188], ["Nb", 0.5341, 0.8786, 0.3439], ["O", 0.6535, 0.0023, 0.3584], ["O", 0.5162, 0.4508, 0.6272], ["Nb", 0.1151, 0.9486, 0.676], ["O", 0.7548, 0.4873, 0.4849], ["O", 0.8507, 0.1375, 0.4588], ["Ta", 0.2128, 0.7464, 0.1643], ["O", 0.9786, 0.5787, 0.1089], ["O", 0.3008, 0.2, 0.1683], ["O", 0.0502, 0.4614, 0.2853], ["O", 0.9395, 0.1014, 0.9133], ["O", 0.9269, 0.7977, 0.109], ["O", 0.0648, 0.3932, 0.7769], ["Ta", 0.1388, 0.5344, 0.4045], ["O", 0.8978, 0.2088, 0.1802], ["O", 0.3518, 0.7727, 0.1914], ["O", 0.1586, 0.5125, 0.5774], ["O", 0.9666, 0.9359, 0.7453], ["O", 0.3489, 0.7762, 0.6652], ["Ta", 0.4368, 0.8278, 0.7827], ["Ta", 0.9119, 0.6659, 0.0026], ["Ta", 0.4899, 0.0336, 0.0931], ["O", 0.5582, 0.2559, 0.7957], ["O", 0.1185, 0.8536, 0.248], ["O", 0.7541, 0.3766, 0.7886], ["Nb", 0.272, 0.303, 0.0428], ["O", 0.6122, 0.4424, 0.1901], ["O", 0.621, 0.661, 0.6321], ["Ta", 0.9636, 0.3216, 0.2728], ["O", 0.8815, 0.2493, 0.6703], ["Ta", 0.7015, 0.2421, 0.7268], ["O", 0.4054, 0.2583, 0.5406], ["O", 0.0266, 0.057, 0.5791], ["O", 0.5833, 0.7827, 0.2526], ["Ta", 0.1203, 0.4947, 0.1255], ["O", 0.7801, 0.9363, 0.5601], ["O", 0.4189, 0.3231, 0.303], ["Ta", 0.3101, 0.098, 0.8501], ["O", 0.3878, 0.8551, 0.4259], ["O", 0.343, 0.7526, 0.8889], ["O", 0.3203, 0.2454, 0.9051], ["O", 0.9202, 0.3044, 0.9338], ["O", 0.8914, 0.9337, 0.3192], ["O", 0.8314, 0.4171, 0.2788], ["Ta", 0.9072, 0.4108, 0.8206], ["O", 0.9074, 0.5022, 0.6778], ["O", 0.3271, 0.3936, 0.7213], ["O", 0.9897, 0.58, 0.4551], ["Ta", 0.1863, 0.7369, 0.9029], ["Ta", 0.2952, 0.7712, 0.5158], ["Nb", 0.6872, 0.428, 0.3345], ["O", 0.1027, 0.2372, 0.2891], ["O", 0.4047, 0.9745, 0.8105], ["O", 0.0173, 0.3586, 0.1166], ["O", 0.5578, 0.1707, 0.1231], ["O", 0.6252, 0.2592, 0.5986], ["O", 0.5863, 0.9351, 0.0194], ["O", 0.1712, 0.0593, 0.8017]]}, "structure_after_r2scan": {"lattice_angstrom": [[11.843, 0.503, 0.278], [0.503, 12.584, 0.05], [0.278, 0.05, 11.399]], "sites_fractional": [["O", 0.1585, 0.8542, 0.5502], ["O", 0.1272, 0.8194, 0.7787], ["O", 0.2541, 0.3958, 0.9124], ["O", 0.7528, 0.9177, 0.9705], ["O", 0.3033, 0.0203, 0.0361], ["O", 0.1966, 0.6159, 0.0519], ["Ta", 0.1974, 0.4587, 0.7601], ["Ta", 0.6944, 0.8076, 0.6063], ["Ta", 0.5698, 0.5782, 0.4978], ["Ta", 0.2841, 0.2906, 0.3088], ["Ta", 0.6326, 0.8389, 0.0281], ["Nb", 0.2632, 0.1671, 0.5892], ["Ta", 0.0066, 0.8938, 0.1707], ["O", 0.1986, 0.5972, 0.8069], ["O", 0.0256, 0.0232, 0.1008], ["O", 0.7337, 0.7106, 0.0356], ["Ta", 0.9616, 0.1948, 0.54], ["O", 0.6198, 0.8196, 0.4497], ["O", 0.1353, 0.1716, 0.9688], ["Ta", 0.8447, 0.5782, 0.5644], ["O", 0.5413, 0.7918, 0.9154], ["O", 0.5941, 0.5594, 0.3358], ["O", 0.9975, 0.6958, 0.9126], ["Nb", 0.4844, 0.3245, 0.6487], ["O", 0.2707, 0.1872, 0.7552], ["O", 0.7236, 0.0975, 0.7653], ["O", 0.242, 0.0292, 0.5962], ["O", 0.2596, 0.4039, 0.1578], ["O", 0.5463, 0.8273, 0.6826], ["O", 0.4729, 0.3675, 0.0447], ["O", 0.2536, 0.4139, 0.4069], ["Ta", 0.8111, 0.9793, 0.8267], ["O", 0.3043, 0.1844, 0.4191], ["Ta", 0.9813, 0.1594, 0.0126], ["O", 0.114, 0.2328, 0.5727], ["O", 0.8674, 0.525, 0.9574], ["O", 0.843, 0.7269, 0.5834], ["O", 0.4394, 0.0084, 0.2493], ["Ta", 0.5603, 0.31, 0.1821], ["O", 0.183, 0.6072, 0.2754], ["O", 0.2226, 0.6548, 0.4815], ["O", 0.7409, 0.8686, 0.7484], ["O", 0.6659, 0.3041, 0.3179], ["Ta", 0.7857, 0.0083, 0.4016], ["O", 0.1324, 0.8151, 0.0474], ["O", 0.9471, 0.2962, 0.4156], ["O", 0.4402, 0.6666, 0.507], ["Nb", 0.5309, 0.8967, 0.3343], ["O", 0.6369, 0.0102, 0.3519], ["O", 0.5225, 0.4534, 0.5594], ["Nb", 0.0987, 0.9487, 0.671], ["O", 0.7524, 0.5014, 0.4652], ["O", 0.836, 0.1316, 0.4562], ["Ta", 0.2169, 0.7295, 0.1752], ["O", 0.9801, 0.6006, 0.1443], ["O", 0.333, 0.2102, 0.1614], ["O", 0.0692, 0.459, 0.308], ["O", 0.8909, 0.0769, 0.9255], ["O", 0.9104, 0.8055, 0.1056], ["O", 0.0537, 0.4111, 0.8026], ["Ta", 0.1468, 0.533, 0.4434], ["O", 0.9305, 0.2163, 0.1636], ["O", 0.3563, 0.7585, 0.1895], ["O", 0.1552, 0.4836, 0.6025], ["O", 0.9461, 0.9413, 0.7423], ["O", 0.3376, 0.7903, 0.673], ["Ta", 0.4259, 0.8344, 0.802], ["Ta", 0.8934, 0.6653, 0.0296], ["Ta", 0.4325, 0.0744, 0.1027], ["O", 0.5523, 0.2807, 0.7897], ["O", 0.1188, 0.8313, 0.2692], ["O", 0.7498, 0.3679, 0.8193], ["Nb", 0.3353, 0.319, 0.023], ["O", 0.6489, 0.4325, 0.1503], ["O", 0.6659, 0.6465, 0.6033], ["Ta", 0.9905, 0.3262, 0.2526], ["O", 0.8764, 0.2431, 0.6708], ["Ta", 0.7108, 0.2488, 0.7345], ["O", 0.4287, 0.21, 0.586], ["O", 0.0181, 0.0509, 0.5678], ["O", 0.5925, 0.8311, 0.1981], ["Ta", 0.1239, 0.5074, 0.1529], ["O", 0.7716, 0.929, 0.5339], ["O", 0.4436, 0.3344, 0.2909], ["Ta", 0.2614, 0.0876, 0.8866], ["O", 0.3904, 0.8618, 0.4176], ["O", 0.3195, 0.7593, 0.8982], ["O", 0.3816, 0.1832, 0.9495], ["O", 0.9248, 0.288, 0.936], ["O", 0.8952, 0.944, 0.2948], ["O", 0.8596, 0.4354, 0.2477], ["Ta", 0.8953, 0.4176, 0.8502], ["O", 0.8704, 0.5054, 0.7016], ["O", 0.3458, 0.3985, 0.7], ["O", 0.985, 0.5688, 0.4819], ["Ta", 0.1628, 0.7293, 0.8978], ["Ta", 0.3047, 0.7743, 0.5186], ["Nb", 0.7119, 0.4404, 0.2998], ["O", 0.1345, 0.2545, 0.2776], ["O", 0.3795, 0.9758, 0.8168], ["O", 0.046, 0.3927, 0.1029], ["O", 0.5622, 0.1723, 0.1244], ["O", 0.6541, 0.2813, 0.5924], ["O", 0.539, 0.9761, 0.0295], ["O", 0.1493, 0.018, 0.8063]]}, "run_times": ["r²SCAN and HSE06 on the channel's crystal in our DFT code (4 atoms): 11 s on 16 vCPUs (Intel Xeon).", "melt, quench and vibrations of the glass with PET-MAD, 6 runs (105 atoms): 1,730 to 3,274 s each on 4 vCPUs (AMD EPYC).", "r²SCAN relaxation of the glass in our DFT code, 6 runs (105 atoms): 394 to 1,027 s each on 16 vCPUs (Intel Xeon).", "levels of the glass in our DFT code, once with HSE06 and twice with dielectric-dependent PBE0, 6 runs (105 atoms): 296 to 383 s each on 16 vCPUs (AMD EPYC).", "melt and quench of the insulator on the channel with PET-MAD, 10 runs (282 atoms): 1,090 to 1,834 s each on 16 vCPUs (AMD EPYC, Intel Xeon).", "r²SCAN relaxation of the stack in our DFT code, 10 runs (372 atoms): 410 to 1,244 s each on 16 vCPUs (AMD EPYC, Intel Xeon)."]}